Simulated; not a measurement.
{"formula": "Ce3Pa2PuN6", "space_group": "C2/m", "property": "magnetic ground state among collinear orders", "method": {"name": "r²SCAN", "program": "dft", "known_error": "On compounds of Ce, Yb and the actinides in our tests, it told rightly whether a magnet has a net moment or is an antiferromagnet in 29 of 41, and gave moments to 30 of 43 that have no magnetic order."}, "notes": ["The moments are spins alone, and a site's is that within a sphere whose radius is about 0.4 of its atom's shortest bond.", "A label such as Ce1 counts that element's sites, in the structure's order.", "The values with spin–orbit coupling rest on a further run, with no atom moved and the spins started along c. All the others leave it out. A small change in Ce's spin doesn't show that the coupling matters little.", "Few compounds of Pa have been made, so a missing competing phase is likelier than usual.", "r²SCAN leaves the 4f electron of trivalent Ce at the Fermi level, which can make an insulator a metal. A partly filled 4f shell has several states in r²SCAN, and a calculation can end in one that is up to 0.1 eV per atom above the lowest.", "A partly filled 5f shell has several states in r²SCAN, and a calculation can end in one that is up to 0.1 eV per atom above the lowest, with another gap and another ranking of the magnetic orders. In our tests, r²SCAN's volumes for metals with moments on plutonium ran from 6% too small to 10% too large.", "The moments on plutonium are the spins alone, without the orbital moment, which opposes the spin and is usually as large or larger. The real moments on plutonium, and their order, may be quite different, and in many such metals they vanish. With five 5f electrons plutonium's real moment is about 1 μB at most, and with six it is zero, so a larger spin here doesn't mean a larger real moment.", "DFT can miss strong correlation in the 5f bands of protactinium and plutonium, so the real states at the Fermi level may be quite different.", "r²SCAN can give a metal moments that are too large, or that the real one lacks, and can choose the wrong order.", "The moment on Ce is the spin alone, without the orbital moment, which opposes the spin and is usually larger."], "caution": "Some of these results are doubtful; see the notes after them.", "values": {"magnetic_order": "antiferromagnetic", "kind_of_order_is_decided_in_this_method": true, "net_moment_μB_per_formula_unit": 0.0, "site_moments_μB": {"Ce1": [0.66, -0.66], "Ce2": [0.65, -0.65], "Pu": [4.26, -4.26], "N1": [0.05, -0.05], "N2": [0.03, -0.03]}, "with_spin_orbit": {"sizes_of_spin_moments_μB": {"Ce": 0.62, "Pu": 4.04}}, "without_it_on_the_same_k_points": {"sizes_of_spin_moments_μB": {"Ce": 0.65, "Pu": 4.26}}, "list_of_orders": [{"order": "the ground state's order (spins opposed in 3/4 of the Pu–Pu pairs at 6.15 Å, half of the Ce1–Ce2 pairs at 3.54 Å, all at 3.56 Å and all of the Ce1–Pu pairs at 3.56 Å)", "energy_meV_per_magnetic_atom": -15.3}, {"order": "spins opposed in half of the Pu–Pu pairs at 6.15 Å, all of the Ce1–Ce2 pairs at 3.54 Å, none at 3.56 Å and none of the Ce1–Pu pairs at 3.56 Å", "energy_meV_per_magnetic_atom": -10.5}, {"order": "spins opposed in 3/4 of the Pu–Pu pairs at 6.15 Å, half of the Ce1–Ce2 pairs at 3.54 Å, none at 3.56 Å and none of the Ce1–Pu pairs at 3.56 Å", "energy_meV_per_magnetic_atom": -5.9}, {"order": "spins opposed in none of the Pu–Pu pairs at 6.15 Å, all of the Ce1–Ce2 pairs at 3.54 Å, all at 3.56 Å and all of the Ce1–Pu pairs at 3.56 Å", "energy_meV_per_magnetic_atom": 0}, {"order": "Ce opposed to Pu (spins opposed in none of the Pu–Pu pairs at 6.15 Å, none of the Ce1–Ce2 pairs at 3.54 Å, none at 3.56 Å and all of the Ce1–Pu pairs at 3.56 Å)", "energy_meV_per_magnetic_atom": 8.4}]}, "structure": {"cell": {"a": 6.151, "b": 10.649, "c": 6.163, "beta": 109.4}, "sites": [["Ce", "2a", 0, 0, 0], ["Ce", "4g", 0, 0.3354, 0], ["Pa", "4h", 0, 0.1665, 0.5], ["Pu", "2d", 0, 0.5, 0.5], ["N", "4i", 0.2287, 0, 0.7225], ["N", "8j", 0.2474, 0.326, 0.7235]], "relaxed_in": "r²SCAN", "starting_structure": "a calculated one from the Alexandria database"}, "ground_state": {"method": "r²SCAN", "program": "dft", "energy_above_hull_meV_per_atom": 3}, "notes_on_the_results": {"notes": ["By their coarse meshes of k-points, the list's energies can be several meV off.", "Pu spins are opposed in 3/4 of the Pu–Pu pairs at 6.15 Å and in none at 7.12 Å. Ce spins are opposed in all of the Ce2–Ce2 pairs at 3.51 Å and in half of the Ce1–Ce2 pairs at 3.54 Å. The spins form alternating (111) layers, 1.1 Å apart.", "This is the lowest state found from 19 collinear starts. The list's distances and energies, per Ce or Pu atom, are from rougher runs with fewer k-points, on the structure relaxed from parallel spins. With the two compared states relaxed and with the full k-points, this state lies 15.7 meV per Ce or Pu atom below the state that parallel spins led to. Some spins of a parallel start turned over by themselves, so there is no relaxed parallel state to compare with. The list leaves out further states, from −5.8 up."]}}